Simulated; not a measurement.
{"formula": "GaAl3P4", "space_group": "P-43m", "property": "a dopant's or impurity's charge states, levels and formation energy", "of": {"defect": "Zr on Ga's site"}, "series": ["Guests on Ga's site in GaAl3P4 (P-43m)", "Zr on Ga's site in different crystals"], "results": {"r²SCAN": {"method": {"name": "r²SCAN supercell at one k-point, searched from several starting structures in PBEsol, corrected for its size, and set against HSE06's band edges, with the energies of the states that are stable or nearly so from a larger supercell of 96 atoms", "program": "VASP 6.6.1 for the supercells and the alignment of the band edges, and our DFT code for the host's permittivities, gap in HSE06 and competing phases, with our own scripts for the search, the relaxations and the size correction", "known_error": "As it's run here, against 33 measured levels of 4d and 5d metals on a site (21 in Si or Ge), this method was 0.18 eV off on average, or 14% of the gap (35% at worst), and mostly too high, where guessing mid-gap is 26% off. Any that it didn't find in the gap (5) count as at its edge. That passed our mark. As it's run here, 16 levels of single donors were 0.12 eV from measured ones on average, or 39% of their mean depth. It gave no value for 4 more, which may be the harder ones. The tests of the method as it's run here weren't blind: the calculation, and our rules for which values count, were refined after results on those cases had been seen, though nothing was fitted to them. With earlier builds and no larger supercell, a blind test missed our pass mark on 20 donors, whose depths were 0.15 eV from measured ones on average (75% of the mean depth). Formation energies were checked only for 8 interstitial 3d metals in Si, and were 0.43 eV (16%) from measured ones on average, and mostly too low.", "formation_energies": "They are VASP's, all raised by 0.01 eV, which is our DFT code's difference from it on single points at a charge of +1, each with its own elements. That is because VASP's PAW files here are lighter."}, "values": {"host_band_gap_in_HSE06_eV": 2.31, "stable_charges": [1, 0], "further_charges_may_be_stable": true, "transition_levels": [{"charges": "+1/0", "rests_on": "the carrier's orbital in the distorted cell without it, which avoids self-interaction", "above_valence_band_eV": 1.63, "below_conduction_band_eV": 0.68, "kind": "electron localised at the defect"}], "formation_energy_with_fermi_level_at_valence_band_top_eV": {"+1": 1.13, "0": 2.76, "-1": 5.41}, "formation_energy_with_fermi_level_in_mid_gap_eV": 2.29, "growth_for_these_energies": {"favours_the_defect": "most", "chemical_potentials_from_elements_at_0_K_eV": {"Zr": -2.08, "Ga": 0.0}, "in_equilibrium_with": ["solid GaP from the Materials Project", "solid ZrP from the Materials Project"]}, "unpaired_electrons": {"+1": 0, "0": 1}, "capture_of_a_carrier": {"charge_before": 0, "captures": "hole", "zero_phonon_line_eV": 1.63, "relaxation_energy_eV": 0.12, "mean_phonon_energy_meV": null, "huang_rhys_factor": null, "classical_barrier_to_nonradiative_capture_eV": null, "emission_peak_if_radiative_eV": 1.51, "emission_width_at_300_K_eV": 0.18}}, "bader_charges": {"method": "Bader's partition of r²SCAN's density in our DFT code, on VASP's structures and spins, in units of e. They are usually much smaller than formal charges.", "by_the_cell's_charge": {"+1": {"guest": 1.91, "atom_that_it_replaces": 0.93, "nearest_neighbours": [{"element": "P", "count": 4, "mean_charge": -1.98, "in_the_perfect_crystal": -1.89}]}}}, "second_code": {"method": "Our DFT code repeated the stable states in r²SCAN as single points on VASP's structures and spins, with its own PAW files and its own energies of the elements. It then searched each for a lower electronic state, with the spin free and the atoms held. The structures, the band edges, any change in a larger supercell and any hydrogen-like estimate are taken from the first calculation, so those aren't checked. For a localised carrier only the closed shell at its structure was repeated, since its energy is taken from that.", "levels_above_valence_band": {"(+1/0)": {"VASP_eV": 1.63, "dft_eV": 1.63, "difference_as_percent_of_the_gap": 0.3}}, "formation_energy_from_the_elements_in_mid_gap": {"VASP_eV": 0.2, "dft_eV": 0.21, "difference_as_percent": 5.0}, "search_by_charge": {"+1": "It found no state more than 0.05 eV lower."}}}, "HSE06": {"method": {"name": "HSE06 supercell at one k-point, with the atoms relaxed from where r²SCAN left them after a search in PBEsol, and corrected for its size, with r²SCAN's changes of energy in a larger supercell of 96 atoms", "program": "Our DFT code, after the semilocal runs in VASP 6.6.1, with our own scripts for the search, the relaxations and the size correction", "known_error": "As it's run here, against 33 measured levels of 4d and 5d metals on a site (21 in Si or Ge), this method was 0.12 eV off on average, or 10% of the gap (32% at worst), and mostly too high, where guessing mid-gap is 26% off. Any that it didn't find in the gap (6) count as at its edge. That passed our mark. As it's run here, 19 levels of single donors were 0.10 eV from measured ones on average, or 32% of their mean depth. It gave no value for 1 more, which may be the harder ones. The tests of the method as it's run here weren't blind: the calculation, and our rules for which values count, were refined after results on those cases had been seen, though nothing was fitted to them. With an earlier build of VASP, no larger supercell and the atoms held, a blind test missed our pass mark on 20 donors, whose depths were 0.13 eV from measured ones on average (59% of the mean depth)."}, "values": {"host_band_gap_eV": 2.31, "stable_charges": [1, 0], "further_charges_may_be_stable": true, "transition_levels": [{"charges": "+1/0", "above_valence_band_eV": 1.68, "below_conduction_band_eV": 0.62}], "capture_of_a_carrier": {"charge_before": 0, "captures": "hole", "zero_phonon_line_eV": 1.68, "relaxation_energy_eV": 0.13, "mean_phonon_energy_meV": null, "huang_rhys_factor": null, "classical_barrier_to_nonradiative_capture_eV": null, "emission_peak_if_radiative_eV": 1.55, "emission_width_at_300_K_eV": 0.19}}}, "DD-RSH-CAM": {"method": {"name": "DD-RSH-CAM supercell at one k-point, with the atoms relaxed from where r²SCAN left them after a search in PBEsol, and corrected for its size, with r²SCAN's changes of energy in a larger supercell of 96 atoms", "program": "Our DFT code, after the semilocal runs in VASP 6.6.1, with our own scripts for the search, the relaxations and the size correction", "known_error": "As it's run here, against 31 measured levels of 4d and 5d metals on a site (21 in Si or Ge), this method was 0.17 eV off on average, or 13% of the gap (32% at worst), and mostly too high, where guessing mid-gap is 25% off. Any that it didn't find in the gap (6) count as at its edge. That passed our mark. It gave no value for 2 more. As it's run here, 20 levels of single donors were 0.15 eV from measured ones on average, or 50% of their mean depth, and mostly too deep. The tests of the method as it's run here weren't blind: the calculation, and our rules for which values count, were refined after results on those cases had been seen, though nothing was fitted to them. With an earlier build of VASP, no larger supercell and the atoms held, a blind test missed our pass mark on 17 donors, whose depths were 0.19 eV from measured ones on average (79% of the mean depth)."}, "values": {"host_band_gap_eV": 2.46, "stable_charges": [1, 0], "further_charges_may_be_stable": true, "transition_levels": [{"charges": "+1/0", "above_valence_band_eV": 1.79, "below_conduction_band_eV": 0.67}], "capture_of_a_carrier": {"charge_before": 0, "captures": "hole", "zero_phonon_line_eV": 1.79, "relaxation_energy_eV": 0.14, "mean_phonon_energy_meV": 47, "huang_rhys_factor": 2.9, "classical_barrier_to_nonradiative_capture_eV": 5.0, "emission_peak_if_radiative_eV": 1.65, "emission_width_at_300_K_eV": 0.22}}}}, "agreement": "The functionals r²SCAN, HSE06 and DD-RSH-CAM agree that this defect can turn positive (a donor level), and that it is stable at a charge of +1 and 0. A level counts here however deep it is, and needn't dope the crystal. Further charges may be stable in each. The one level that can be compared is (+1/0): r²SCAN, HSE06 and DD-RSH-CAM put it 71%, 73% and 73% of the way up their gaps, and differ by 2% of the gap. These results aren't independent: the hybrids start from r²SCAN's structures and spins, or from each other's, and try no other charge, and r²SCAN takes HSE06's band edges.", "formation_energy_from_the_elements_in_mid_gap": {"about": "The guest comes from its element at 0 K, and any atom that it replaces returns to its own, so no compound limits their chemical potentials. The Fermi level is in the middle of HSE06's gap, and each method has its own lowest charge there. The elements have r²SCAN's structures and magnetic orders in each method, but for weak moments and moves worth under 0.05 eV, and any change that r²SCAN found in a larger supercell is added in each. Unless it's noted otherwise, the r²SCAN and rev-vdW-DF2 values are VASP's, shifted by our DFT code's difference from it on single points in r²SCAN. The HSE06 value comes from the same code and supercells as its levels, with no dispersion forces. The rev-vdW-DF2 value comes from single points in VASP on r²SCAN's structures and spins, at each charge within 0.5 eV of the lowest in r²SCAN. HSE06's and rev-vdW-DF2's formation energies haven't been checked against measurements. HSE06's value rests on elemental Zr, and a hybrid is poorly suited to a metal with partly filled d bands.", "r²SCAN": {"program": "VASP, shifted towards our DFT code", "charge": 1, "energy_eV": 0.21}, "HSE06": {"program": "our DFT code", "charge": 1, "energy_eV": 0.33, "by_charge_with_fermi_level_at_valence_band_top_eV": {"+1": -0.83, "0": 0.85}}, "rev-vdW-DF2": {"program": "VASP, shifted towards our DFT code", "charge": 1, "energy_eV": 0.46}, "agreement": {"on_the_sign": "they agree", "spread_eV": 0.25, "spread_as_percent_of_the_mean_size": 75}}, "explaining_quantities": {"about": "These are for the first supercell, and the charges that came out stable, except those whose energy is only an estimate. Each functional relaxes from the last one's structure, and stops once it's predicted to gain under 8 meV more (16 in r²SCAN, after its first step), so distances may be a few hundredths of an Å off its own minimum, or still the last one's. One k-point can split bonds that should be equal, by as much as 6% for a soft centre in a narrow gap, and so a splitting of that size doesn't show a real distortion. A guest's move off its site may be false too. Orbitals are Kohn–Sham ones at the supercell's one k-point, which misses the band edges, and count from that functional's own valence-band top with no correction for the cell's charge, so they aren't transition levels. The nearest atoms needn't all be bonded.", "host_band_edges_on_r²SCAN's_structure_with_the_mean_potentials_aligned": {"r²SCAN": {"valence_band_top_eV": 0.0, "conduction_band_bottom_eV": 1.94}, "HSE06": {"valence_band_top_eV": -0.29, "conduction_band_bottom_eV": 2.02}}, "host_static_permittivity_in_r²SCAN_principal_values": [10.0, 10.0, 10.0], "r²SCAN": {"moments_and_shares": "within VASP's atomic spheres", "nearest_atoms_of_the_replaced_atom_Å": {"P": [2.37, 2.37, 2.37, 2.37]}, "by_charge": {"+1": {"nearest_atoms_Å": {"P": [2.53, 2.53, 2.53, 2.53]}, "guest_off_its_site_Å": 0.02, "largest_move_of_a_host_atom_Å": 0.17, "the_cell's_moment_μB": 0, "highest_filled_orbital": {"eV": -0.6, "percent_on_the_guest": 4}, "lowest_empty_orbital": {"eV": 1.65, "percent_on_the_guest": 81}}, "0": {"nearest_atoms_Å": {"P": [2.53, 2.53, 2.54, 2.54]}, "guest_off_its_site_Å": 0.01, "largest_move_of_a_host_atom_Å": 0.17, "percent_of_the_trapped_carrier_on_the_guest": 82}}}, "HSE06": {"moments_and_shares": "Hirshfeld's and Voronoi's, in our DFT code", "nearest_atoms_of_the_replaced_atom_Å": {"P": [2.37, 2.37, 2.37, 2.37]}, "by_charge": {"+1": {"nearest_atoms_Å": {"P": [2.51, 2.51, 2.51, 2.51]}, "guest_off_its_site_Å": 0.02, "largest_move_of_a_host_atom_Å": 0.15, "the_cell's_moment_μB": 0, "highest_filled_orbital": {"eV": -0.64, "percent_on_the_guest": 2}, "lowest_empty_orbital": {"eV": 2.17, "percent_on_the_guest": 51}}, "0": {"no_atom_moved_in_this_functional": true, "nearest_atoms_Å": {"P": [2.53, 2.53, 2.54, 2.54]}, "guest_off_its_site_Å": 0.01, "largest_move_of_a_host_atom_Å": 0.17, "the_cell's_moment_μB": 1, "moment_on_the_guest_μB": 0.66, "highest_filled_orbital": {"eV": 1.49, "percent_on_the_guest": 57}, "lowest_empty_orbital": {"eV": 2.64, "percent_on_the_guest": 28}}}}, "DD-RSH-CAM": {"moments_and_shares": "Hirshfeld's and Voronoi's, in our DFT code", "nearest_atoms_of_the_replaced_atom_Å": {"P": [2.38, 2.38, 2.38, 2.38]}, "by_charge": {"+1": {"nearest_atoms_Å": {"P": [2.51, 2.51, 2.51, 2.51]}, "guest_off_its_site_Å": 0.02, "largest_move_of_a_host_atom_Å": 0.14, "the_cell's_moment_μB": 0, "highest_filled_orbital": {"eV": -0.64, "percent_on_the_guest": 2}, "lowest_empty_orbital": {"eV": 2.38, "percent_on_the_guest": 49}}, "0": {"nearest_atoms_Å": {"P": [2.53, 2.53, 2.54, 2.54]}, "guest_off_its_site_Å": 0.01, "largest_move_of_a_host_atom_Å": 0.16, "the_cell's_moment_μB": 1, "moment_on_the_guest_μB": 0.66, "highest_filled_orbital": {"eV": 1.46, "percent_on_the_guest": 57}, "lowest_empty_orbital": {"eV": 2.82, "percent_on_the_guest": 23}}}}}, "structure": {"host": {"relaxed_in": "r²SCAN", "relaxed_by": "our DFT code", "cell": {"a": 5.473}, "sites": [["Ga", "1a", 0, 0, 0], ["Al", "3c", 0, 0.5, 0.5], ["P", "4e", 0.2502, 0.2502, 0.2502]], "starting_structure": "an ordered model of a disordered alloy, made by putting other elements into a structure from the Materials Project or the Crystallography Open Database and relaxing it with the learned potential PET-OMat"}, "defect_in_r²SCAN": {"supercell_vectors_Å": [[-5.473, -5.473, 5.473], [-5.473, 5.473, 5.473], [-5.473, 0.0, -10.945]], "the_16_nearest_atoms_from_the_guest_by_charge_Å": {"+1": [["P", -1.46, 1.45, -1.47], ["P", 1.47, 1.45, 1.46], ["P", 1.45, -1.48, -1.46], ["P", -1.45, -1.49, 1.45], ["Al", -2.77, 0.0, 2.76], ["Al", -0.01, 2.77, 2.78], ["Al", -2.78, 2.77, 0.01], ["Al", 2.78, 0.0, -2.77], ["Al", 0.02, 2.77, -2.79], ["Al", 2.79, 2.77, -0.02], ["Al", 2.79, -0.03, 2.78], ["Al", 0.03, -2.79, 2.77], ["Al", -2.77, -2.79, -0.03], ["Al", -2.78, -0.03, -2.79], ["Al", 2.78, -2.79, 0.02], ["Al", -0.02, -2.79, -2.78]], "0": [["P", 1.47, 1.47, 1.44], ["P", -1.46, 1.47, -1.45], ["P", -1.45, -1.5, 1.44], ["P", 1.45, -1.5, -1.44], ["Al", -2.75, -0.02, 2.74], ["Al", 2.75, -0.02, -2.75], ["Al", 2.76, -0.01, 2.75], ["Al", -2.75, -0.01, -2.76], ["Al", 0.01, 2.77, 2.77], ["Al", 0.0, 2.77, -2.77], ["Al", -2.78, 2.77, -0.01], ["Al", 0.01, -2.79, 2.77], ["Al", 2.79, 2.77, 0.0], ["Al", 0.0, -2.79, -2.77], ["Al", -2.77, -2.8, 0.0], ["Al", 2.78, -2.8, -0.01]]}}}, "notes": {"on all the methods": ["Charges from +1 to −3 were calculated, in a supercell of 48 atoms whose images lie 9.5 Å apart. There, at one mean-value k-point, away from Γ, VASP relaxed 32 defect structures with PBEsol, and then, with r²SCAN, the best at each charge that the defect held. A relaxation stops, often at its first step in the second functional, once it is predicted to gain under 4 meV more in the first or 8 meV in the second (16 after its first step), and that gain is counted. One that runs out of steps may have up to 50 meV left. The size correction (after Kumagai and Oba) uses a static permittivity of 10.0. Of the structures in PBEsol, 12 began from random distortions, at charges of +1, 0 and −1. Where PBEsol left other forms near the best there, the lowest few were relaxed in r²SCAN too. Last, one in PBEsol began from the best structure of a nearby charge. That stage found no clearly lower state that is counted.", "Only the nearest neighbours are listed, so longer bonds may be left out.", "Every value leaves out spin–orbit coupling, which in r²SCAN narrows the host's gap by 0.02 eV (1%).", "The host was relaxed with its symmetry kept. On a coarser k-mesh that both codes took, VASP's gap with the supercell's PAW files differs from our DFT code's in HSE06 by +0.003 eV (+0.1%), and in DD-RSH-CAM by +0.009 eV (+0.4%).", "DD-RSH-CAM's share of exact exchange comes from the electronic permittivity in r²SCAN, and wasn't made self-consistent. Fitted to the screening in the random-phase approximation on r²SCAN's bands, its inverse range is 1.24 Å⁻¹.", "The search can still miss a lower structure. In 91 settled defects of a random sample, twelve further random starting structures at each charge that they held lowered the least energy at some Fermi level by over 0.1 eV in 11, in r²SCAN's first supercell. The median of those falls was 0.4 eV (17% of the gap), and the largest 1.9 eV. Counting unstable charges too, 27 of 424 states fell by over 0.1 eV. This record's values include no such further random structures.", "To scale any error here, 0.1 eV is 4.3% of this crystal's gap in HSE06. The tests and other runs of ours that the methods' notes cite mostly used earlier builds of the programs."], "on r²SCAN": ["Aligned by the mean electrostatic potential, HSE06's valence-band top lies 0.29 eV below r²SCAN's, and its conduction-band bottom 0.08 eV above r²SCAN's, whose gap is 1.94 eV with the supercell's settings. Unless it is said below, a deep level stays put while those edges move, so its depth changes by that edge's shift.", "With r²SCAN, VASP also relaxed the states that are stable or nearly so in a larger supercell, of 96 atoms whose images lie 13.4 Å apart, and corrected them likewise. That changed their energies by −0.02 eV at +1, +0.02 eV at 0 and +0.01 eV at 0 with the electron trapped. The results include those changes, while the structures and the relaxation that follows a capture are the first cell's. Any other charge takes the change of the nearest one that was repeated without a trapped carrier. Counting from the valence-band top, the first cell alone gave (+1/0) at 1.60 eV.", "At the level (+1/0) the electron is localised on a single Zr (one with 4 P neighbours). Its energy is taken from the orbital that it fills, in the distorted cell with that orbital empty, since r²SCAN would spread it out, and moves with the conduction-band bottom from r²SCAN to HSE06. It isn't known whether the defect can turn negative, since no starting structure put a second electron into the first one's distortion.", "At a charge of +1, it has 4 P at 2.53 Å, where Ga had 4 P at 2.37 Å. At a charge of 0 the defect has the localised electron. 82% of its orbital is on one Zr. The Zr's 4 bonds to P, of 2.53 Å, hardly change.", "These energies put the crystal 3 meV per atom above its competing phases of other formulas, which is within the functional's error, so it is taken as level with them, which narrows the chemical potentials' range or fixes them.", "At a charge of 0 the defect can capture a hole from the valence-band top, which frees 1.63 eV. The atoms then move, by 0.8 amu^½ Å in mass-weighted distance, and give 0.12 eV to phonons, so the emission peaks at 1.51 eV. Of that relaxation, 0.05 eV is the correction for the cell's size, mostly for the ions' polarisation beyond it. The motion and its forces are only those within the cell. They relax too little within the cell for the phonons' energy to be told from noise, but by a classical estimate the band is 0.18 eV wide at half its height at 300 K. As it came, that energy is 46 meV, for a Huang–Rhys factor of 2.5, which is only for information. The two states' parabolas cross 4.8 eV up, which is the classical barrier to capture without light. Any error in HSE06's gap passes into these energies. This isn't the light of a transition within Zr's own d or f shells, which wasn't calculated. With so little relaxation the barrier can't be told from noise either. In our tests of an earlier version of this method in GaN, emission peaks were 0.15 to 0.9 eV too low, or 4 to 26% of its gap.", "Where Zr has a partly filled d or f shell, its levels are less sure, since r²SCAN misplaces such a shell.", "With the Fermi level at the valence-band top, the formation energy is 8.49 eV at a charge of −2 and 11.85 eV at −3. By these runs those charges are never stable, and in a larger cell the defect may not keep them.", "The chemical potentials rest on energies at 0 K in r²SCAN, by our DFT code, of the elements, the host and any competing phases, each relaxed within its symmetry and searched for lower magnetic states in small cells. Those phases were picked from lists of known and predicted crystals by earlier calculations and learned potentials' estimates, so one may have been missed. Unmeasured cells that seem to be only the host with a little of the guest weren't counted.", "The formation energy depends only on the difference between the two chemical potentials, and other pairs may give the same."], "on HSE06": ["Our DFT code then relaxed the perfect cell and six of the defect's structures in HSE06, on the same lattice. The perfect cell's atoms hardly moved. The valence-band top and the gap of 2.31 eV are HSE06's by our DFT code for the crystal's own cell, whose atoms were relaxed likewise, but on a k-mesh and with its symmetry kept. That hardly changed the gap.", "At each structure's end our DFT code searched for a lower electronic state, with the net spin free. The atoms were held in that search, so it can miss a state that is lower only once they have moved. At a charge of −3 it found a state 0.06 eV lower, with a net moment of 0.0 μB, which isn't counted, since a carrier is in a band or a wide orbital there, which gains too much by exchange with itself in so small a cell.", "With r²SCAN, VASP also relaxed the states that are stable or nearly so in a larger supercell, of 96 atoms whose images lie 13.4 Å apart, and corrected them likewise. That changed their energies by −0.02 eV at +1 and +0.01 eV at 0. HSE06 wasn't run in that cell, and its energies at those charges are given the same changes. Any other charge takes the change of the nearest one that was repeated without a trapped carrier. Where its own electron is spread and not trapped, that state takes the change of the one without it.", "As the Fermi level rises through the gap, the defect's charge goes from +1 to 0. (+1/0) lies 1.68 eV above the valence-band top and 0.62 eV below the conduction-band bottom. No negative state was found to be stable in the gap (but no starting structure put a second electron into the first one's distortion).", "Counting from the valence-band top, the study from r²SCAN's energies, in the same gap, has (+1/0) at 1.63 eV. That study's energy at a charge of 0 isn't plain r²SCAN's, whose self-interaction tends to spread a carrier. The trapped electron's energy is taken from its orbital, as calculated in the same structure without that carrier.", "At a charge of +1, it has 4 P at 2.51 Å, where Ga had 4 P at 2.37 Å. At a charge of 0, with one unpaired electron and 66% of the atoms' spin on one Zr, it has 4 P at 2.53 Å, where Ga had 4 P at 2.37 Å.", "The defect's own relaxation in HSE06 gained 0.01 eV at +1, 0.00 eV at 0, 0.02 eV at −1, 0.02 eV at −2 and 0.02 eV at −3. With self-interaction taken out, the study in r²SCAN traps an electron 0.68 eV from the conduction-band bottom, at a charge of 0. Methods can differ by half an eV or more on such a carrier, even on one structure.", "At a charge of 0 the defect can capture a hole from the valence-band top, which frees 1.68 eV. The atoms then move, by 0.8 amu^½ Å in mass-weighted distance, and give 0.13 eV to phonons, so the emission peaks at 1.55 eV. Of that relaxation, 0.06 eV is the correction for the cell's size, mostly for the ions' polarisation beyond it. The motion and its forces are only those within the cell. They relax too little within the cell for the phonons' energy to be told from noise, but by a classical estimate the band is 0.19 eV wide at half its height at 300 K. As it came, that energy is 47 meV, for a Huang–Rhys factor of 2.8, which is only for information. The two states' parabolas cross 4.6 eV up, which is the classical barrier to capture without light. Any error in HSE06's gap passes into these energies. This isn't the light of a transition within Zr's own d or f shells, which wasn't calculated. With so little relaxation the barrier can't be told from noise either. This hybrid's light, as it's calculated here, wasn't checked against measurement.", "Where Zr has a partly filled d or f shell, its levels are less sure, since its starting structures and spins come from semilocal functionals, and a hybrid too can misplace such a shell."], "on DD-RSH-CAM": ["Our DFT code then relaxed the perfect cell and six of the defect's structures in DD-RSH-CAM, on the same lattice. The perfect cell's atoms moved by up to 0.01 Å, which gained 0.01 eV, and the defect's structures were given the same moves beforehand. The valence-band top and the gap of 2.46 eV are DD-RSH-CAM's by our DFT code for the crystal's own cell, whose atoms were relaxed likewise, but on a k-mesh and with its symmetry kept. That widened the gap by 0.01 eV. DD-RSH-CAM's share of exact exchange falls from 100% at short range to 13% at long range, which is the inverse of the crystal's electronic permittivity, and is half way between at 0.4 Å.", "At each structure's end our DFT code searched for a lower electronic state, with the net spin free. The atoms were held in that search, so it can miss a state that is lower only once they have moved. At a charge of −3 it found a state 0.06 eV lower, with a net moment of 0.0 μB, which isn't counted, since a carrier is in a band or a wide orbital there, which gains too much by exchange with itself in so small a cell.", "With r²SCAN, VASP also relaxed the states that are stable or nearly so in a larger supercell, of 96 atoms whose images lie 13.4 Å apart, and corrected them likewise. That changed their energies by −0.02 eV at +1 and +0.01 eV at 0. DD-RSH-CAM wasn't run in that cell, and its energies at those charges are given the same changes. Any other charge takes the change of the nearest one that was repeated without a trapped carrier. Where its own electron is spread and not trapped, that state takes the change of the one without it.", "As the Fermi level rises through the gap, the defect's charge goes from +1 to 0. (+1/0) lies 1.79 eV above the valence-band top and 0.67 eV below the conduction-band bottom. No negative state was found to be stable in the gap (but no starting structure put a second electron into the first one's distortion).", "Counting from the valence-band top, the study from r²SCAN's energies, in HSE06's gap of 2.3 eV, has (+1/0) at 1.63 eV. That puts (+1/0) 0.68 eV below HSE06's conduction-band bottom. That study's energy at a charge of 0 isn't plain r²SCAN's, whose self-interaction tends to spread a carrier. The trapped electron's energy is taken from its orbital, as calculated in the same structure without that carrier.", "At a charge of +1, it has 4 P at 2.51 Å, where Ga had 4 P at 2.38 Å. At a charge of 0, with one unpaired electron and 66% of the atoms' spin on one Zr, it has 4 P at 2.54 Å, where Ga had 4 P at 2.38 Å.", "The defect's own relaxation in DD-RSH-CAM gained 0.03 eV at +1, 0.03 eV at 0, 0.03 eV at −1, 0.03 eV at −2 and 0.03 eV at −3. With self-interaction taken out, the study in r²SCAN traps an electron 0.68 eV from the conduction-band bottom, at a charge of 0. Methods can differ by half an eV or more on such a carrier, even on one structure.", "At a charge of 0 the defect can capture a hole from the valence-band top, which frees 1.79 eV. The atoms then move, by 0.9 amu^½ Å in mass-weighted distance, and give 0.14 eV to phonons, so the emission peaks at 1.65 eV. Of that relaxation, 0.06 eV is the correction for the cell's size, mostly for the ions' polarisation beyond it. The motion and its forces are only those within the cell. By the forces that set off that motion, the phonons' mean energy is 47 meV, and so the Huang–Rhys factor is 2.9. That makes the band 0.19 eV wide at half its height in the cold, and 0.22 eV at 300 K. The two states' parabolas cross 5.0 eV up, which is the classical barrier to capture without light. Any error in DD-RSH-CAM's gap passes into these energies. Stiff modes rule the phonons' mean energy, so the Huang–Rhys factor is a lower bound. This isn't the light of a transition within Zr's own d or f shells, which wasn't calculated. This hybrid's light, as it's calculated here, wasn't checked against measurement.", "Where Zr has a partly filled d or f shell, its levels are less sure, since its starting structures and spins come from semilocal functionals, and a hybrid too can misplace such a shell."]}, "run_times": ["HSE06 single point, with a search for lower states, in our DFT code, 2 runs (48 atoms): 60 to 61 s each on 8 vCPUs (AMD EPYC, Intel Xeon).", "HSE06 relaxation, with a search for lower states, in our DFT code, 7 runs (48 atoms): 26 to 399 s each on 8 vCPUs (AMD EPYC, Intel Xeon).", "HSE06 band edges of the host in our DFT code (8 atoms): 6 s on 16 vCPUs (AMD EPYC).", "HSE06 relaxation of the host's own cell in our DFT code (8 atoms): 13 s on 8 vCPUs (AMD EPYC).", "HSE06 band edges of the host in our DFT code (8 atoms): 11 s on 8 vCPUs (AMD EPYC).", "DD-RSH-CAM single point, with a search for lower states, in our DFT code, 2 runs (48 atoms): 67 to 70 s each on 8 vCPUs (AMD EPYC, Intel Xeon).", "DD-RSH-CAM relaxation, with a search for lower states, in our DFT code, 7 runs (48 atoms): 40 to 1,034 s each on 8 vCPUs (AMD EPYC, Intel Xeon).", "DD-RSH-CAM band edges of the host in our DFT code (8 atoms): 5 s on 16 vCPUs (AMD EPYC).", "DD-RSH-CAM relaxation of the host's own cell in our DFT code (8 atoms): 17 s on 8 vCPUs (AMD EPYC).", "DD-RSH-CAM band edges of the host in our DFT code (8 atoms): 25 s on 8 vCPUs (Intel Xeon).", "HSE06 single point of a reference in our DFT code, 2 runs (2 to 4 atoms): 18 to 23 s each on 8 vCPUs (AMD EPYC).", "r²SCAN single point, with a search for lower states, in our DFT code, 3 runs (48 atoms): 26 to 41 s each on 8 vCPUs (AMD EPYC, Intel Xeon).", "r²SCAN single point of a reference in our DFT code, 2 runs (2 to 4 atoms): 6 to 13 s each on 8 vCPUs (AMD EPYC, Intel Xeon)."]}